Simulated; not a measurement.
{"formula": "K2SeS2", "space_group": "Cmc2_1", "property": "effective masses", "method": {"name": "r²SCAN+rVV10 without spin–orbit coupling or phonons, as the bare bands' conductivity masses, averaged over each edge's carriers at 300 K", "program": "Our DFT code and BoltzTraP2 26.3.1", "known_error": "In our tests against HSE06 with spin–orbit coupling, r²SCAN's mean masses were 8% off for the electrons of 12 semiconductors and 13% off for the holes of nine, which were mostly too light."}, "notes": ["A carrier's mass is the harmonic mean over directions.", "The distance to the next band is the least at one k-point, among the states within 0.1 eV of the edge.", "Coordinates of k are in the reciprocal axes of the conventional cell.", "The remaining notes are on the crystal's structure and ground state.", "The gap in r²SCAN+rVV10 is typically 20 to 30% too narrow, by our tests."], "structure": {"cell": {"a": 7.349, "b": 9.961, "c": 7.395}, "sites": [["K", "4a", 0, 0.0753, 0], ["K", "4a", 0, 0.3955, 0.2104], ["Se", "4a", 0, 0.2872, 0.6611], ["S", "8b", 0.2374, 0.3417, 0.8372]], "relaxed_in": "r²SCAN+rVV10", "starting_structure": "a calculated one, made by putting other elements into a structure from the Materials Project or the Crystallography Open Database and relaxing it with the learned potential PET-OMat"}, "values": {"electron_mass_mₑ": 0.58, "electron_masses_by_direction_mₑ": {"along a": 0.3, "along c": 0.58, "along b": 8.6}, "electron_density_of_states_mass_mₑ": 1.1, "effective_density_of_conduction_states_at_300_K_per_cm3": 2.8e+19, "conduction_bottom_at": "zone-boundary point k = (0, 1, 0)", "distance_to_the_next_conduction_band_eV": 0.81, "hole_mass_mₑ": 2.7, "hole_masses_by_direction_mₑ": {"along c": 2.0, "along b": 3.0, "along a": 3.8}, "hole_density_of_states_mass_mₑ": 4.1, "effective_density_of_valence_states_at_300_K_per_cm3": 2.1e+20, "valence_top_at": "near k = (0.75, 0, 0)", "distance_to_the_next_valence_band_eV": 0.2}, "ground_state": {"method": "r²SCAN+rVV10", "program": "our DFT code", "energy_above_hull_meV_per_atom": 0, "magnetic_order": "none"}, "repeats": [{"of": "a calculation of effective masses", "report": ["Carrier masses, on the structure that our DFT code relaxed, by BoltzTraP2 on VASP's bands in r²SCAN+rVV10 without spin–orbit coupling, whose gap is 1.29 eV. They are averaged over the carriers in all of a band edge's valleys at 300 K, with one relaxation time. Below, k is in the reciprocal axes of the conventional cell.", "Electrons, whose edge lies at the zone-boundary point k = (0, 1, 0): 0.30 mₑ along a, 0.58 along c and 8.55 along b, with a harmonic mean of 0.58. Their density-of-states mass, with all bands and valleys, is 1.08 mₑ. At the edge's own wavevector, the next band lies 0.87 eV higher. Among the states within 0.1 eV of the edge, that vertical distance falls to about 0.82 eV.", "Holes, whose edge lies at a point near k = (0.75, 0, 0): 2.01 mₑ along c, 3.06 along b and 3.71 along a, with a harmonic mean of 2.74. Their density-of-states mass, with all bands and valleys, is 4.07 mₑ. At the edge's own wavevector, the next band lies 0.42 eV lower. Among the states within 0.1 eV of the edge, that vertical distance falls to about 0.20 eV.", "Each run chooses its own uniform k-mesh, which here has 192 points, so part of any difference from another run may be the mesh's."], "run_times": {"this_calculation": ["BoltzTraP2, band interpolation and Boltzmann transport (10 atoms, 3 bands, 741 irreducible k-points): 16 s on 4 vCPUs (Intel Xeon)."]}}], "run_times": {"this_property": ["Our DFT code, r²SCAN+rVV10 single point with band energies, 2 runs (10 atoms, 36 k-points): 8 s (bands at 1 k-point) and 16 s (bands at 42 k-points) on 4 vCPUs (AMD EPYC).", "Our DFT code, r²SCAN+rVV10 single point with band energies, 5 runs (10 atoms, 36 k-points): from 12 s (bands at 255 k-points) to 17 s (bands at 320 k-points) on 16 vCPUs (AMD EPYC), summing to 75 s.", "BoltzTraP2, band interpolation and Boltzmann transport (10 atoms, 3 bands, 741 irreducible k-points): 15 s on 4 vCPUs (Intel Xeon).", "Together these used 23 vCPU-minutes."]}}